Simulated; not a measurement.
{"material": "amorphous Al₅₈Si₃₆Zr₆ oxide", "family": "silicate glasses and oxynitrides", "design": {"base": "Al", "second": "Si", "second_percent": 36, "third": "Zr", "third_percent": 6, "fourth": null, "fourth_percent": 0, "nitrogen": 0}, "nominal_atomic_percent": {"Al": 21.4, "O": 63.1, "Si": 13.28, "Zr": 2.21}, "method": "One cell of this glass, which learned potentials quenched from the melt and DFT then relaxed. One cell's values scatter about the glass's. Springs kept the hot anions from pairing. So fast a quench leaves more disorder than a real glass has, and the composition may really crystallise or unmix. VASP then calculated the cells in r²SCAN+rVV10 at one k-point, without spin. A cell counts as relaxed if no force is over 0.15 eV/Å. A learned potential proposes how the ions follow a strain or a field, and directions in which it slides are pinned. That can leave one cell's modulus a fifth too high. The moduli are Voigt's averages, an upper bound. Neighbours are counted within 1.32 times the cation's usual distance to its three nearest anions, and their means are over the cations. The mean bond length averages each kind of bond's median. The formation energy is from the elements' crystals and molecules, whose runs had their own cutoff and k-meshes, with no correction. The electrons' responses are plain r²SCAN's. The spectrum is of independent electrons on a finer mesh, with the empty bands raised by HSE06's shift. Tauc's line is fitted where α is 30,000 to 200,000 per cm, and no gap is given where it ends well below the cells' lowest transitions. The index is at 633 nm, from ε∞ in a finite field, with that spectrum's dispersion.", "check_against_measurements": {"summary": "Against measurements on dense films and bulk glasses of oxides and oxynitrides, this method's mean error, and its root-mean-square error in a change, were: density 1% low and 5% (45 cases); Young's modulus 18% low and 21% (29 cases); index 1% high and 3% (34 cases); dielectric constant κ 3% low and 37% (76 cases); Tauc gap 13% low and 23% (31 cases, and 1 with no value). Over amorphous materials of all sorts, they were 1% high and 2% for 50 bond lengths, and 1% high and 13% for 53 coordination numbers. No formation energy or thermal conductivity was compared.", "properties": {"density": {"bar": "met", "least_change_taken_as_resolved": "12%"}, "Young's modulus": {"bar": "missed, with an error in a change of 21% (23% among films), against a bar of 11% and 64% for predicting no change", "least_change_taken_as_resolved": "26%"}, "refractive index": {"bar": "missed, with an error in a change of 4.1% among films, against a bar of 3.5% and 19% for predicting no change", "least_change_taken_as_resolved": "7%"}, "dielectric constant κ": {"bar": "missed, with an error in a change of 37% (45% among films), against a bar of 15% and 90% for predicting no change", "least_change_taken_as_resolved": "57%"}, "Tauc gap": {"bar": "missed, with an error in a change of 23%, against a bar of 9% and 39% for predicting no change", "least_change_taken_as_resolved": "26%"}, "mean bond length": {"bar": "missed, with an error in a change of 2.7% among films, against a bar of 2% and 22% for predicting no change", "least_change_taken_as_resolved": "4%"}, "mean coordination number": {"bar": "missed, with an error in a change of 13% (15% among films), against a bar of 10% and 69% for predicting no change", "least_change_taken_as_resolved": "17%"}}}, "atoms_in_the_cell": {"Al": 22, "O": 65, "Si": 14, "Zr": 2}, "density_g_per_cm3": 3.081, "youngs_modulus_gpa": 124.773, "mean_coordination": 4.474, "mean_bond_length_angstrom": 1.782, "formation_energy_ev_per_atom": -3.121, "bulk_modulus_gpa": 91.645, "shear_modulus_gpa": 49.004, "failures": [], "structure_from_the_learned_potential": {"cubic_cell_side_angstrom": 10.618, "positions_angstrom": {"Al": [[4.598, 7.942, 9.183], [1.619, 6.3, 2.365], [8.733, 0.768, 10.535], [8.941, 3.585, 8.741], [3.047, 1.077, 1.173], [7.395, 8.018, 7.427], [3.508, 8.636, 1.089], [7.605, 4.979, 6.151], [7.235, 2.38, 6.34], [5.313, 1.063, 3.081], [0.316, 8.799, 1.008], [5.753, 9.085, 4.961], [5.49, 5.922, 0.996], [5.335, 3.751, 4.18], [10.277, 0.721, 2.085], [2.324, 4.96, 5.129], [0.932, 5.401, 7.606], [8.623, 8.686, 4.491], [3.146, 8.912, 6.322], [6.413, 5.496, 8.755], [2.016, 7.336, 9.064], [8.287, 4.645, 0.707]], "O": [[0.645, 7.196, 7.748], [4.979, 9.241, 0.05], [1.818, 7.903, 1.69], [3.938, 2.586, 7.192], [0.585, 8.304, 9.848], [6.473, 2.449, 3.233], [10.608, 1.018, 6.134], [4.488, 7.175, 1.915], [0.698, 5.543, 5.745], [3.399, 10.121, 2.34], [1.18, 1.138, 8.482], [1.789, 3.443, 4.371], [10.019, 4.591, 0.495], [7.421, 8.467, 0.543], [3.372, 7.768, 7.816], [4.259, 2.244, 4.05], [8.254, 1.681, 5.199], [2.495, 4.76, 6.984], [9.097, 2.11, 9.554], [1.717, 4.751, 1.474], [1.853, 9.812, 6.997], [4.117, 4.522, 5.348], [7.379, 8.725, 5.801], [2.323, 2.117, 2.351], [6.227, 8.682, 8.637], [6.223, 1.331, 7.233], [5.932, 10.257, 3.691], [7.746, 7.976, 3.164], [2.848, 6.082, 3.727], [0.86, 10.05, 2.559], [0.2, 2.243, 1.123], [2.475, 8.731, 4.577], [9.709, 7.588, 1.452], [9.978, 7.721, 4.977], [4.69, 9.599, 6.185], [8.696, 3.804, 2.462], [4.823, 1.612, 1.326], [5.099, 7.468, 4.545], [5.295, 5.162, 3.098], [2.63, 2.271, 10.271], [5.076, 4.759, 7.958], [7.21, 0.141, 10.013], [10.567, 4.181, 8.408], [8.127, 3.638, 7.217], [8.757, 7.759, 8.49], [5.582, 6.544, 9.904], [9.342, 10.216, 4.136], [7.037, 6.265, 7.236], [8.789, 5.381, 5.006], [1.802, 5.561, 9.302], [7.364, 6.052, 1.344], [3.208, 7.688, 10.256], [8.441, 1.18, 1.779], [5.424, 2.416, 9.454], [0.19, 5.729, 3.301], [7.794, 4.734, 9.58], [3.887, 0.508, 8.609], [2.427, 10.462, 0.025], [4.844, 4.327, 0.604], [6.488, 3.782, 5.479], [9.977, 10.301, 0.606], [2.255, 0.665, 4.473], [7.029, 3.094, 0.833], [10.088, 9.784, 7.9], [10.339, 1.815, 3.596]], "Si": [[2.495, 0.879, 9.37], [7.728, 2.54, 2.242], [4.017, 4.175, 6.972], [6.526, 9.349, 10.178], [9.627, 0.999, 4.85], [2.623, 2.124, 3.92], [2.192, 9.912, 3.549], [5.424, 2.871, 0.358], [0.639, 0.131, 7.304], [4.93, 1.647, 8.096], [8.122, 7.565, 1.674], [10.151, 6.168, 4.762], [10.249, 8.279, 8.493], [4.46, 6.533, 3.465]], "Zr": [[0.226, 3.603, 2.532], [1.099, 3.932, 10.255]]}}, "structure_relaxed_by_dft": {"cubic_cell_side_angstrom": 10.599, "positions_angstrom": {"Al": [[4.585, 7.926, 9.168], [1.62, 6.289, 2.35], [8.722, 0.768, 10.512], [8.914, 3.578, 8.717], [3.044, 1.087, 1.171], [7.373, 8.007, 7.422], [3.498, 8.639, 1.084], [7.573, 4.979, 6.133], [7.223, 2.382, 6.301], [5.29, 1.043, 3.075], [0.319, 8.788, 1.005], [5.737, 9.066, 4.964], [5.472, 5.906, 1.004], [5.319, 3.737, 4.149], [10.296, 0.744, 2.047], [2.322, 4.963, 5.124], [0.936, 5.386, 7.597], [8.605, 8.669, 4.495], [3.135, 8.89, 6.316], [6.401, 5.488, 8.747], [2.012, 7.312, 9.053], [8.269, 4.636, 0.716]], "O": [[0.635, 7.179, 7.734], [4.96, 9.238, 0.057], [1.817, 7.897, 1.694], [3.921, 2.568, 7.181], [0.591, 8.295, 9.83], [6.445, 2.438, 3.221], [10.587, 1.053, 6.134], [4.48, 7.177, 1.914], [0.693, 5.53, 5.739], [3.399, 10.118, 2.354], [1.183, 1.137, 8.477], [1.775, 3.446, 4.372], [10.001, 4.603, 0.507], [7.4, 8.463, 0.553], [3.363, 7.748, 7.797], [4.242, 2.233, 4.04], [8.261, 1.738, 5.144], [2.497, 4.76, 6.972], [9.089, 2.117, 9.544], [1.725, 4.739, 1.468], [1.837, 9.796, 6.972], [4.106, 4.504, 5.326], [7.362, 8.708, 5.799], [2.309, 2.112, 2.354], [6.21, 8.675, 8.626], [6.223, 1.32, 7.192], [5.934, 10.226, 3.691], [7.738, 7.95, 3.172], [2.839, 6.074, 3.718], [0.852, 10.028, 2.552], [0.222, 2.261, 1.093], [2.474, 8.702, 4.575], [9.693, 7.579, 1.444], [9.967, 7.712, 4.977], [4.675, 9.586, 6.185], [8.686, 3.792, 2.466], [4.821, 1.597, 1.321], [5.099, 7.44, 4.555], [5.28, 5.154, 3.069], [2.648, 2.251, 10.262], [5.08, 4.736, 7.942], [7.191, 0.158, 10.002], [10.541, 4.164, 8.391], [8.096, 3.638, 7.198], [8.731, 7.753, 8.489], [5.572, 6.533, 9.894], [9.331, 10.194, 4.168], [7.019, 6.26, 7.227], [8.764, 5.377, 4.993], [1.795, 5.543, 9.287], [7.345, 6.042, 1.347], [3.202, 7.672, 10.242], [8.447, 1.171, 1.779], [5.428, 2.388, 9.426], [0.192, 5.722, 3.29], [7.777, 4.72, 9.569], [3.887, 0.48, 8.589], [2.428, 10.425, 0.042], [4.842, 4.31, 0.588], [6.468, 3.781, 5.451], [9.98, 10.295, 0.58], [2.228, 0.66, 4.48], [7.026, 3.079, 0.834], [10.059, 9.779, 7.889], [10.353, 1.805, 3.569]], "Si": [[2.501, 0.859, 9.358], [7.718, 2.525, 2.25], [4.013, 4.16, 6.956], [6.506, 9.345, 10.166], [9.625, 1.013, 4.832], [2.602, 2.118, 3.926], [2.182, 9.89, 3.55], [5.423, 2.851, 0.348], [0.632, 0.144, 7.292], [4.93, 1.619, 8.067], [8.105, 7.55, 1.674], [10.133, 6.157, 4.754], [10.227, 8.269, 8.478], [4.45, 6.526, 3.458]], "Zr": [[0.234, 3.612, 2.534], [1.076, 3.9, 10.235]]}}, "run_times": ["melt and quench on the learned potential PET-MAD-S 1.6 (with VASP's single points, to correct its pressure), 6 runs (98 to 103 atoms): 4,995 to 6,305 s each on 4 vCPUs (AMD EPYC).", "r²SCAN+rVV10 relaxation in VASP, 6 runs (98 to 103 atoms): 166 to 470 s each on 16 vCPUs (AMD EPYC, Intel Xeon).", "r²SCAN response to a field in VASP, 4 runs (98 to 103 atoms): 455 to 1,171 s each on 16 vCPUs (AMD EPYC, Intel Xeon).", "r²SCAN response to a field in VASP (again, by damped steps, as the Born charges had missed their sum rule) (103 atoms): 1,535 s on 16 vCPUs (AMD EPYC).", "r²SCAN+rVV10 force constants in VASP, 4 runs (98 to 103 atoms): 218 to 701 s each on 16 vCPUs (AMD EPYC).", "r²SCAN+rVV10 elastic constants in VASP, 6 runs (98 to 103 atoms): 339 to 706 s each on 16 vCPUs (AMD EPYC, Intel Xeon).", "HSE06 levels in VASP, 4 runs (98 to 103 atoms): 73 to 135 s each on 16 vCPUs (AMD EPYC, Intel Xeon).", "r²SCAN optical spectrum in VASP, 4 runs (98 to 103 atoms): 193 to 466 s each on 16 vCPUs (AMD EPYC, Intel Xeon)."]}